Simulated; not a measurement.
{"formula": "PtCuIn4", "space_group": "P4/mmm", "property": "relaxed structure and formation energy", "method": {"name": "r²SCAN", "program": "dft", "known_error": "On alloys and other crystals with few anions or none in our tests, it missed measured formation enthalpies by 0.05 eV per atom and volumes by 1.5% on average. Its competing phases and elements may have used one too. Put on one zero, their energies agreed within 0.13 meV per atom in nine of ten, but about one magnetic run in fifty ended in another state."}, "notes": ["A learned potential took the relaxation's first steps, and DFT finished it. No distortion of lower symmetry was looked for, except any that an order of spins or orbitals brings, so the crystal may be unstable against one.", "The values with spin–orbit coupling rest on a further run, with no atom moved. All the others leave it out.", "The hull is built from a list of measured and predicted phases of these elements, in the same method. Most of those were relaxed by a learned potential and then loosely by DFT, which in a few left the potential's cell as it was.", "In our tests the cohesive energies of 22 transition metals missed by 0.4 eV per atom on average, and a compound carries its elements' errors in proportion.", "The states at the Fermi level are averaged over about 0.1 eV.", "The formation energy is relative to fcc Pt, fcc Cu and tetragonal In.", "Our list of phases has no other structure of this formula, so none was compared."], "values": {"formation_energy_eV_per_atom": -0.343, "energy_above_hull_meV_per_atom": 0, "cohesive_energy_eV_per_atom": 3.54, "band_gap_eV": 0.0, "states_at_fermi_level_per_eV_per_atom": 0.34, "unenhanced_sommerfeld_coefficient_mJ_per_K2_per_mol_of_atoms": 0.81, "density_g_per_cm3": 9.29, "volume_Å3_per_atom": 21.38, "magnetic_order": "none", "formation_energy_with_spin_orbit_eV_per_atom": -0.335, "band_gap_with_spin_orbit_eV": 0.0, "states_at_fermi_level_with_spin_orbit_per_eV_per_atom": 0.35, "dimensions_of_bonding": 3, "is_polar": false, "nearest_neighbours_Å": {"Cu–In": 2.74, "Pt–In": 2.77}, "neighbours": {"Pt": "8 In at 2.77 Å [cube]", "Cu": "8 In at 2.74 Å [cube]", "In": "2 Cu at 2.74 Å, 2 Pt at 2.77 Å and 6 In (1 at 3.12, 4 at 3.18 and 1 at 3.23 Å)"}, "lowest_mixture_of_other_formulas": [{"formula": "CuIn2", "space_group": "Fm-3m", "share_of_atoms": 0.5, "formation_energy_eV_per_atom": -0.078, "structure_is_by_analogy": true}, {"formula": "PtIn2", "space_group": "Fm-3m", "share_of_atoms": 0.5, "formation_energy_eV_per_atom": -0.608, "structure_is_from": "the Materials Project"}], "energy_above_that_mixture_meV_per_atom": 0}, "structure": {"cell": {"a": 4.495, "c": 6.35}, "sites": [["Pt", "1a", 0, 0, 0], ["Cu", "1d", 0.5, 0.5, 0.5], ["In", "4i", 0, 0.5, 0.2545]], "relaxed_in": "r²SCAN", "before_relaxation": {"source": "a calculated one from the Alexandria database", "space_group": "P4/mmm", "cell": {"a": 4.568, "c": 6.433}, "sites": [["Pt", "1a", 0, 0, 0], ["Cu", "1d", 0.5, 0.5, 0.5], ["In", "4i", 0, 0.5, 0.2538]]}}, "notes_on_the_results": {"notes": ["The relaxed crystal is itself among the listed phases, one from Alexandria.", "No lower state came from starting with parallel spins."]}, "run_times": {"relaxation_and_ground_state": ["The learned potential PET-MAD, first guess at the structure, which DFT may not use (6 atoms): 13 s on 4 vCPUs (AMD EPYC).", "r²SCAN single point, 5 runs (6 atoms): from 9 s (64 k-points, spin-polarised) to 15 s (720 k-points) on 4 vCPUs (AMD EPYC), summing to 55 s.", "r²SCAN relaxation (6 atoms, 294 k-points, 5 steps): 15 s on 4 vCPUs (AMD EPYC).", "r²SCAN single point with band energies (6 atoms, 360 k-points, bands at 186 k-points): 20 s on 4 vCPUs (AMD EPYC).", "r²SCAN single point with density of states (6 atoms, 245 k-points, 1,960-point k-mesh for the density of states): 13 s on 4 vCPUs (AMD EPYC).", "r²SCAN+SOC single point with density of states (6 atoms, 245 k-points, 1,960-point k-mesh for the density of states): 22 s on 16 vCPUs (AMD EPYC).", "Together these used 14 vCPU-minutes."]}}